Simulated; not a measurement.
{"formula": "Mg2B2O5", "space_group": "P-1", "property": "point defect", "of": {"defect": "interstitial H"}, "method": {"name": "HSE06 supercell at one k-point, with the atoms held where r²SCAN left them after a search in PBEsol, and corrected for its size", "program": "VASP 6.6.1, with our DFT code for the band gap and the permittivities, and pydefect 0.10.1 for the correction", "known_error": "Hydrogen's levels were 0.09 eV from measured ones on average in eight semiconductors, though in wide gaps it came out deep where a shallow state is also seen."}, "notes": ["Charges from +1 to −1 were calculated, in a supercell of 108 atoms whose images lie 10.3 Å apart. There, at one mean-value k-point, away from Γ, VASP relaxed ten defect structures with PBEsol, and then, with r²SCAN, the best at each charge that the defect held. A relaxation stops, often at its first step in the second functional, once it is predicted to gain under 4 meV more in the first or 8 meV in the second, and that gain is counted. One that runs out of steps may have up to 50 meV left. The size correction (after Kumagai and Oba) uses a static permittivity of 6.2 to 7.3 by axis.", "Only its likeliest places were calculated, so a lower one may have been missed. Only the nearest neighbours are listed, so longer bonds may be left out.", "The remaining notes are on the crystal's structure and ground state.", "The gap in r²SCAN is typically 20 to 30% too narrow, by our tests."], "caution": "Some of these results are doubtful; see the notes after them.", "values": {"host_band_gap_eV": 7.17, "stable_charges": [1, -1], "transition_levels": [{"charges": "+1/-1", "above_valence_band_eV": 4.31, "below_conduction_band_eV": 2.87}]}, "structure": {"cell": {"a": 3.111, "b": 6.162, "c": 9.202, "alpha": 104.43, "beta": 90.26, "gamma": 92.08}, "sites": [["Mg", "2i", 0.2313, 0.2098, 0.3543], ["Mg", "2i", 0.2657, 0.6271, 0.8973], ["B", "2i", 0.1644, 0.1205, 0.8308], ["B", "2i", 0.1995, 0.6817, 0.3569], ["O", "2i", 0.0632, 0.8618, 0.3001], ["O", "2i", 0.2357, 0.3042, 0.9466], ["O", "2i", 0.2416, 0.4775, 0.2583], ["O", "2i", 0.2708, 0.7249, 0.5053], ["O", "2i", 0.2771, 0.9069, 0.8197]], "relaxed_in": "r²SCAN", "starting_structure": "a measured one from the Crystallography Open Database"}, "ground_state": {"method": "r²SCAN", "program": "our DFT code", "energy_above_hull_meV_per_atom": 0, "magnetic_order": "none"}, "notes_on_the_results": {"notes": ["VASP then ran HSE06 on three of the defect's structures and on the perfect cell, with the atoms held. Those are the states that were stable in r²SCAN or might become so, and the hybrid hasn't tested any other charge. The valence-band top is the perfect cell's highest level, moved by r²SCAN's step from its k-point to the true top, and the gap of 7.2 eV is HSE06's by our DFT code.", "As the Fermi level rises through the gap, the defect's charge goes from +1 to −1. (+1/−1) lies 4.31 eV above the valence-band top and 2.87 eV below the conduction-band bottom. It takes more than one electron at once (negative U), and there the charge 0 lies 1.52 eV higher.", "Counting from the valence-band top, the study from r²SCAN's energies, in the same gap, has (+1/−1) at 4.27 eV.", "At a charge of +1, it has 1 O at 1.06 Å. At a charge of −1, it has 2 B at 1.35 to 1.38 Å.", "HSE06 often makes so wide a gap too narrow, by a few tenths of an eV or, in the widest, by over 2 eV, so levels may lie further from one edge or both than is given, and one just inside the true gap may be missed."]}, "run_times": {"this_property": ["Our DFT code, r²SCAN single point (18 atoms, 60 k-points): 12 s on 4 vCPUs (AMD EPYC).", "Our DFT code, HSE06 single point with band energies (18 atoms, 30 k-points, bands at 1 k-point): 47 s on 16 vCPUs (AMD EPYC).", "Our DFT code, r²SCAN single point with band energies (18 atoms, 120 k-points, bands at 4 k-points): 9 s on 16 vCPUs (AMD EPYC).", "Our DFT code, r²SCAN DFPT Γ-point phonons, permittivity and Born charges with their ground state (18 atoms, 60 k-points, further k-points of its own for the field's response): 32 s on 16 vCPUs (AMD EPYC).", "pydefect, finite-size charge corrections, 12 runs: 2 to 5 s each on 4 vCPUs (AMD EPYC), summing to 37 s.", "Its runs, timed or not, include those on the perfect crystal, and the semilocal search for the defect's structures."]}}